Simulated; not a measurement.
{"series": "The resistivity of foreign atoms on the Si site of Mo3Si", "what_changes": "the foreign element", "about": "These values are gathered from the members' own records, and the series may have further members that aren't given here. A pair of members is compared in the methods that have both. The methods disagree on it if two put it in opposite orders, each by more than any stated margin, and it's otherwise too close to tell if one is within that margin. Signs are counted likewise. A percentage is null where the mean size is within the margin. Agreement between methods doesn't show that they're right.", "quantities": [{"quantity": "the added resistivity in the dilute limit, in µΩ·cm per at.%, as a mean over directions", "methods_and_checks": ["The cold residual resistivity of a lone relaxed defect, by plane-wave PAW DFT, with no spin–orbit coupling. This method passed its lab check on elemental metals. The main method differed from the measured residual resistivities of 67 solutes and vacancies, in 12 elemental metals, by 30% on average, where our limit for passing is 35%. The 6 vacancies were off by a factor of 1.6 on average (5 too high), and the 12 solutes in cobalt by a factor of 1.6 on average (11 too low). The worst was a magnetic solute, too low by a factor of 4.9 in r²SCAN, but within a quarter in three other functionals. The main method differed from 6 less certain values, among them Ru's only two, by a factor of 2.3 on average. We found no measurement for Rh, Ir or a compound."], "members": [{"member": "H bound to a vacancy on the Si site", "r²SCAN": 4.98, "PBEsol": 5.05, "RPBE": 5.05, "LAK": 5.14}, {"member": "B", "r²SCAN": 1.35, "PBEsol": 1.23, "RPBE": 1.3, "LAK": 1.53}, {"member": "C bound to a vacancy on the Si site", "r²SCAN": 6.23, "PBEsol": 6.05, "RPBE": 6.25, "LAK": 6.51}, {"member": "N bound to a vacancy on the Si site", "note": "In r²SCAN it's only metastable, since the same atoms are 0.31 eV lower as a pair: N at a vacancy of Mo, near Mo on the Si site.", "r²SCAN": 13.9, "PBEsol": 13.9, "RPBE": 14.0, "LAK": 14.1}, {"member": "O bound to a vacancy on the Si site", "note": "In r²SCAN it's only metastable, since the same atoms are 0.23 eV lower as a pair: O at a vacancy of Mo, near Mo on the Si site. Another form lies within 0.04 eV, and may be the real one.", "r²SCAN": 16.7, "PBEsol": 16.8, "RPBE": 16.9, "LAK": 16.7}, {"member": "F bound to a vacancy on the Si site", "r²SCAN": 14.7, "PBEsol": 15.2, "RPBE": 15.2, "LAK": 14.6}, {"member": "Al", "r²SCAN": 0.535, "PBEsol": 0.548, "RPBE": 0.537, "LAK": 0.532}, {"member": "P", "r²SCAN": 0.434, "PBEsol": 0.435, "RPBE": 0.431, "LAK": 0.455}, {"member": "Cl", "r²SCAN": 7.73, "PBEsol": 7.52, "RPBE": 7.5, "LAK": 7.94}, {"member": "Ti", "r²SCAN": 8.83, "PBEsol": 9.51, "RPBE": 9.11, "LAK": 8.31}, {"member": "Co", "note": "Its final runs have a smearing of 0.03 eV, in place of our usual 0.1, unless this note says otherwise. It has a moment only in r²SCAN and RPBE, and r²SCAN tends to overstate metals' moments.", "r²SCAN": 14.4, "PBEsol": 20.1, "RPBE": 20.6}, {"member": "Ni", "r²SCAN": 11.2, "PBEsol": 11.6, "RPBE": 11.6, "LAK": 11.1}, {"member": "Cu", "r²SCAN": 5.31, "PBEsol": 5.49, "RPBE": 5.42, "LAK": 5.31}, {"member": "Ge", "r²SCAN": 0.172, "PBEsol": 0.167, "RPBE": 0.16, "LAK": 0.167}, {"member": "W", "r²SCAN": 20.4, "PBEsol": 21.6, "RPBE": 21.0, "LAK": 18.6}, {"member": "Pt", "r²SCAN": 16.4, "PBEsol": 17.1, "RPBE": 17.0, "LAK": 16.2}], "agreement": {"margin": 0.1, "PBEsol against r²SCAN": {"on_each_member's_sign": {"agree": 16, "disagree": 0}, "on_each_pair's_order": {"agree": 116, "disagree": 4}, "mean_difference": 0.564, "mean_absolute_difference_as_percent_of_the_mean_size": 7.0, "mean_absolute_difference_in_changes_between_members_as_percent_of_their_mean_size": 13.7}, "RPBE against r²SCAN": {"on_each_member's_sign": {"agree": 16, "disagree": 0}, "on_each_pair's_order": {"agree": 116, "disagree": 3, "too_close_to_tell": 1}, "mean_difference": 0.549, "mean_absolute_difference_as_percent_of_the_mean_size": 6.5, "mean_absolute_difference_in_changes_between_members_as_percent_of_their_mean_size": 12.9}, "LAK against r²SCAN": {"on_each_member's_sign": {"agree": 15, "disagree": 0}, "on_each_pair's_order": {"agree": 104, "disagree": 0, "too_close_to_tell": 1}, "mean_difference": -0.112, "mean_absolute_difference_as_percent_of_the_mean_size": 2.9, "mean_absolute_difference_in_changes_between_members_as_percent_of_their_mean_size": 5.5}}}]}